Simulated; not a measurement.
{"formula": "Cu2Ga2TeS3", "space_group": "C2", "property": "point defect", "of": {"defect": "S on Te's site"}, "method": {"name": "r²SCAN supercell at one k-point, searched from several starting structures in PBEsol, corrected for its size, and set against HSE06's band edges", "program": "VASP 6.6.1, with our DFT code for the band edges and the permittivity, and pydefect 0.10.1 for the correction"}, "notes": ["Charges from +2 to −2 were calculated, in a supercell of 48 atoms whose images lie 10.3 Å apart. There, at one mean-value k-point, away from Γ, VASP relaxed 17 defect structures with PBEsol, and then, with r²SCAN, the best at each charge that the defect held. A relaxation stops, often at its first step in the second functional, once it is predicted to gain under 4 meV more in the first or 8 meV in the second, and that gain is counted. One that runs out of steps may have up to 50 meV left. The size correction (after Kumagai and Oba) uses a static permittivity of 10.7 to 11.6 by axis.", "An electron that might trap itself beside it wasn't sought. Only the nearest neighbours are listed, so longer bonds may be left out.", "The remaining notes are on the crystal's structure and ground state.", "r²SCAN puts Cu's and Ag's filled d levels too high, so such a compound's gap is typically 0.6 to 1.1 eV too narrow, and can close."], "caution": "Some of these results are doubtful; see the notes after them.", "values": {"host_band_gap_eV": 1.77, "stable_charges": [0], "transition_levels": [], "formation_energy_with_fermi_level_at_valence_band_top_eV": {"0": -0.14, "-1": 2.16, "-2": 4.17}, "formation_energy_with_fermi_level_in_mid_gap_eV": -0.14, "growth_for_these_energies": {"favours_the_defect": "most", "chemical_potentials_from_elements_at_0_K_eV": {"S": -0.73, "Te": 0.0}, "in_equilibrium_with": ["the phases into which the crystal would decompose, in its place", "solid CuGaS₂ from the Materials Project", "solid CuGaTe₂ from the Materials Project"]}}, "structure": {"cell": {"a": 12.141, "b": 5.484, "c": 5.513, "beta": 116.31}, "sites": [["Cu", "4c", 0.1382, 0, 0.8629], ["Ga", "4c", 0.1301, 0.5417, 0.3961], ["Te", "2a", 0, 0.2593, 0], ["S", "2b", 0, 0.78, 0.5], ["S", "4c", 0.25, 0.2769, 0.746]], "relaxed_in": "r²SCAN", "starting_structure": "a calculated one from the Open Quantum Materials Database"}, "ground_state": {"method": "r²SCAN", "program": "our DFT code", "energy_above_hull_meV_per_atom": 42, "magnetic_order": "none"}, "notes_on_the_results": {"notes": ["Its formation energy is below zero at every Fermi level, so either the crystal takes up this defect in bulk, or a competing phase that would limit it isn't listed.", "Aligned by the mean electrostatic potential, HSE06's valence-band top lies 0.63 eV below r²SCAN's, and its conduction-band bottom 0.17 eV above r²SCAN's, whose gap is 0.98 eV with the supercell's settings. These values leave out spin–orbit coupling, which narrows the ground state's gap by 0.02 eV. Unless it is said below, a deep level stays put while those edges move, so its depth changes by that edge's shift.", "The defect is neutral at every Fermi level, with no level in the gap.", "At a charge of 0, it has 2 Cu at 2.33 Å and 2 Ga at 2.33 Å, where Te had 2 Cu at 2.56 Å and 2 Ga at 2.57 Å.", "At a charge of −2 it or the atoms near it can rearrange, but the best such structure that was found misses being stable by 0.77 eV where it comes nearest: it has 2 Ga at 2.32 Å and 2 Cu at 2.33 Å, where Te had 2 Cu at 2.56 Å and 2 Ga at 2.57 Å, and one Ga atom has moved 0.9 Å off its site.", "These energies put the crystal 42 meV per atom above its competing phases of other formulas, so it is taken as level with them, which narrows the chemical potentials' range or fixes them."], "on_the_method": {"known_error": "This sort of defect wasn't checked systematically, but donors' levels deeper than 0.1 eV were 0.4 eV from measured ones on average, and anion vacancies' 0.6 eV; formation energies were 0.5 eV off for Schottky and Frenkel pairs, nearly all in halides, and a like calculation of neutral oxygen vacancies was 0.8 eV off."}}, "run_times": {"this_property": ["Our DFT code, r²SCAN single point (8 atoms, 60 k-points): 8 s on 4 vCPUs (AMD EPYC).", "Our DFT code, HSE06 single point with band energies (8 atoms, 5×5×5 k-mesh, bands at 3 k-points): 2.5 min on 16 vCPUs (AMD EPYC).", "Our DFT code, r²SCAN single point with band energies (8 atoms, 128 k-points, bands at 4 k-points): 13 s on 4 vCPUs (AMD EPYC).", "Our DFT code, r²SCAN DFPT Γ-point phonons, permittivity and Born charges with their ground state (8 atoms, 128 k-points, 432-point k-mesh for the density and further k-points of its own for the field's response): 2.4 min on 16 vCPUs (AMD EPYC).", "pydefect, finite-size charge corrections, 15 runs: 2 to 3 s each on 4 vCPUs (AMD EPYC), summing to 31 s.", "Its runs, timed or not, include those on the perfect crystal, and any on an element, but not those behind its hull of competing phases."]}}